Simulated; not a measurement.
{"title": "the first reaction of Cl₂ near the Si–Si back bond of (*Ge)(*GeCl)(*Si)SiCl, on Si₀.₅Ge₀.₅(100)-(2×1), with one Cl on each dimer atom", "sort": "an etchant's first reaction at a bond", "process": "chemical etching, by neutral molecules or atoms in a vacuum, with no ions, light or solvent", "equation": "the surface + Cl₂(g) → Cl (held as an anion, with a Bader charge of -0.5, near the surface but with no covalent bond to it) + Cl (on the site's own Si49 and its neighbour Ge52), with the surface's Si49–Ge52 parted", "notation": "A star marks an atom that is bound to the rest of the solid, a dot a dangling bond, and (g) one molecule or atom in the gas.", "surface": "Si₀.₅Ge₀.₅(100)-(2×1), with one Cl on each dimer atom.", "molecules": ["Cl₂, chlorine"], "method": {"slab": "The slab was cut from the bulk crystal, with 7 atomic layers and an H-capped back. The lowest 2 layers and their H are held. For this record DFT relaxed all but the 32 held atoms of the slab's 80 (Ge₂₈Si₂₈H₁₆Cl₈), in a periodic cell of 11.07 by 11.07 Å at 90° (1.22 nm²) that is 27.5 Å high.", "dft": "Plane-wave PAW DFT, with a cutoff of 510 eV (around which the plane waves fade out), a 2×2 mesh of k-points shifted from Γ by 0.5 and 0.5 of a step, Gaussian smearing of 0.01 eV and a dipole correction. Each gas is one molecule in a box, at the same cutoff. Structures were converged on r²SCAN+rVV10's own forces, to 0.03 eV/Å unless a doubt says otherwise, by our optimiser, in which a learned potential only chooses the next point. Each energy is then a single point with a search for lower electronic states, magnetic ones included. The values in HSE06-D3(BJ), rev-vdW-DF2 and RPBE are such single points on r²SCAN+rVV10's structures, and not those methods' own minima or saddles. RPBE has no dispersion term, so can put a state that dispersion binds, as it does a large adsorbed molecule, far too high.", "search": "Paths were searched with the potential PET-MAD (PET-MAD-S 1.6, learned from r²SCAN without spin), with D3(BJ) added. From 3 choices of reacting atoms it relaxed 135 poses with the bonds half made, tried to climb from 19 of them to saddles, and drove the bonds from 10 other starts, and found 13 paths, repeats included. The choices were of these sorts: end on; side on. 5 of the lowest paths were then tried in DFT. The record gives one that runs downhill from the gas if there is one, and otherwise the lowest, preferring those without side reactions. Each saddle has a negative curvature in DFT, and was followed down on both sides. A lower path, or another reaction altogether, may exist. Any barrier between the gas and the path's start wasn't searched for in DFT. Beside those counts, a second search from 35 new starts, with another learned potential, offered DFT no further path. Paths that begin after some other reaction were refused.", "clusters": "A value “on a cluster” is the slab's in HSE06-D3(BJ), plus the named method's less HSE06-D3(BJ)'s on H12Cl4Ge5Si4, which is cut from each structure around the reacting atoms, with H on its 12 cut bonds. A gas is its own cluster. Those runs are the DFT code's, all-electron and scalar-relativistic, with the functionals in x2c-TZVPPall with added diffuse functions, and with no counterpoise correction. Whatever the cluster leaves out, such as most of a molecule's binding by dispersion, stays the hybrid's. As a test of the cut, the change from r²SCAN+rVV10 to HSE06-D3(BJ) in the barrier differs by 0.02 eV between cluster and slab, or 3% of that value.", "zero_point_terms": "They are harmonic, from the vibrations of 7 atoms at and around the reacting bonds, with all the others held.", "warnings": "The optimiser's points go through the program's interface for dynamics, which can warn of a trajectory's energy whenever the search jumps to an unrelated structure. A real change of electronic state at a given structure shows against its single point, and is then listed as a doubt."}, "known_errors": ["Where 17 saddles from the same search were set against experiments, mostly for small molecules on silicon and metals, r²SCAN+rVV10's energy from the gas was off by 0.38 eV on average (70% of their mean size), and too low in 16. Against seven measured activation energies of eliminations from silanes, halodisilanes and germanes in the gas, r²SCAN+rVV10 with zero-point terms was off by 0.18 eV on average (8%), and missed our mark on the changes between like reactions (0.28 eV off, or about 100% of their mean size). On those molecules ωB97M-V (7%) and CCSD(T) (5%) met our marks. The highest step of one atom's removal didn't predict the measured activation energies of eight whole etches of Si and SiO₂, and missed our mark. Three of those, all by halogens or their atoms, had a stage for which no path to a stable product was found, and the other five were off by 0.8 eV on average (about 80%).", "In a random 44 steps with a whole barrier, a harder search from another seed moved that by a mean 0.04 eV (3%), and lowered no highest saddle by over 0.05 eV, but in two it found only a barrier 0.3 or 0.5 eV (5 or 48%) higher. Of eight with a partial or stray path, it lowered one by 1.05 eV (75% of those barriers' mean). Of 11 with no barrier, it gave a saddle in one. ", "Energies are electronic ones, extrapolated to no smearing, with no zero-point, thermal or entropy terms and no spin–orbit coupling. They hold for this slab and coverage, and the slab's size wasn't varied for this case.", "Only this bond was searched, so the etchant may react more easily at another. "], "doubts": ["The alloy is one random arrangement, with each layer half Ge and every dimer Si–Ge, whereas Ge gathers at a real face.", "Some of these results are doubtful; see the notes after them."], "reacting_bonds": {"mechanism_searched": "A search for the cleavage of just this bond found no path from the whole etchant and surface. So this one asked only for one Cl–Cl bond's parting beside it, and the equation tells what followed.", "how_the_search_began": "end on", "bonds_to_break": ["Cl81–Cl82"], "pairs_that_the_search_drew_together": ["Si49–Cl81"]}, "outcome": "One saddle was found on the path.", "values": [{"quantity": "barrier", "definition": "The energy of the saddle less that of the path's start.", "eV": {"r²SCAN+rVV10": 0.53, "HSE06-D3(BJ)": 0.69, "rev-vdW-DF2": 0.45, "RPBE": 1.0, "ωB97M-V on a cluster": 0.92}, "agreement": "The slab's 3 methods with dispersion span 0.24 eV, or 45% of r²SCAN+rVV10's value.", "zero_point_term_to_add_eV": {"r²SCAN+rVV10": -0.01}}, {"quantity": "saddle's energy from the gas", "definition": "The energy of the saddle less that of the reactants apart. It's negative where the saddle lies below the gas's level.", "eV": {"r²SCAN+rVV10": 0.33, "HSE06-D3(BJ)": 0.48, "rev-vdW-DF2": 0.25, "RPBE": 1.12, "ωB97M-V on a cluster": 0.74}, "agreement": "The slab's 3 methods with dispersion agree on the sign, and span 0.23 eV, or 70% of r²SCAN+rVV10's value. RPBE, without dispersion, has the same sign as r²SCAN+rVV10.", "zero_point_term_to_add_eV": {"r²SCAN+rVV10": 0.0}}, {"quantity": "reverse barrier", "definition": "The energy of the saddle less that of the path's end.", "eV": {"r²SCAN+rVV10": 0.62, "HSE06-D3(BJ)": 0.52, "rev-vdW-DF2": 0.52, "RPBE": 0.42, "ωB97M-V on a cluster": 0.53}, "agreement": "The slab's 3 methods with dispersion span 0.10 eV, or 16% of r²SCAN+rVV10's value.", "zero_point_term_to_add_eV": {"r²SCAN+rVV10": -0.03}}, {"quantity": "largest rise", "definition": "Each method's own largest rise from one state to a later one, between the reactants and the products, among the states that it calculated. In r²SCAN+rVV10 it's from the path's start to the saddle.", "eV": {"r²SCAN+rVV10": 0.53, "HSE06-D3(BJ)": 0.69, "rev-vdW-DF2": 0.45, "RPBE": 1.12, "ωB97M-V on a cluster": 0.92}, "agreement": "The slab's 3 methods with dispersion span 0.24 eV, or 45% of r²SCAN+rVV10's value.", "zero_point_term_to_add_eV": {"r²SCAN+rVV10": -0.01}}, {"quantity": "adsorption energy", "definition": "The energy of the path's start less that of the reactants apart. It's negative where the gas binds, before it reacts. Only places near the reacting sites were searched.", "eV": {"r²SCAN+rVV10": -0.21, "HSE06-D3(BJ)": -0.21, "rev-vdW-DF2": -0.19, "RPBE": 0.12, "ωB97M-V on a cluster": -0.18}, "agreement": "The slab's 3 methods with dispersion agree on the sign, and span 0.02 eV, or 10% of r²SCAN+rVV10's value. RPBE, without dispersion, has the opposite sign to r²SCAN+rVV10.", "zero_point_term_to_add_eV": {"r²SCAN+rVV10": 0.01}}, {"quantity": "reaction energy", "definition": "The energy of the path's end less that of the reactants apart. It's negative where the step releases energy. The product is the minimum in which this path ends, and may not be the lowest.", "eV": {"r²SCAN+rVV10": -0.3, "HSE06-D3(BJ)": -0.05, "rev-vdW-DF2": -0.27, "RPBE": 0.7, "ωB97M-V on a cluster": 0.21}, "agreement": "The slab's 3 methods with dispersion agree on the sign, and span 0.25 eV, or 83% of r²SCAN+rVV10's value. RPBE, without dispersion, has the opposite sign to r²SCAN+rVV10. ωB97M-V on a cluster has the opposite sign to r²SCAN+rVV10.", "zero_point_term_to_add_eV": {"r²SCAN+rVV10": 0.03}}], "rate_constants": {"about": "log₁₀ of rates in s⁻¹ over one saddle at one site, by harmonic transition-state theory. Each takes its method's energies, and r²SCAN+rVV10's quantum vibrations of the atoms that the zero-point terms cover, with those under 50 cm⁻¹ raised to that. The spread is that of the methods with dispersion. It isn't the whole error, since tunnelling, other paths, anharmonic motion and the other atoms' entropy are left out. None is given where a barrier is too low for the theory, or from a molecule that the method binds by under 3kT. They haven't been checked against measurements, and aren't rates of growth or etching.", "tables": [{"of": "From the gas over the saddle. It's for a free site and an ideal gas at 1 Torr, and holds while adsorbed molecules mostly desorb again. None is given where they would mostly fill the site.", "rates": [{"celsius": 25, "log10_per_second": {"r²SCAN+rVV10": -3.8, "HSE06-D3(BJ)": -6.3, "rev-vdW-DF2": -2.5, "RPBE": -17.1, "ωB97M-V on a cluster": -10.8}, "spread_in_decades": 8.3}, {"celsius": 250, "log10_per_second": {"r²SCAN+rVV10": -1.1, "HSE06-D3(BJ)": -2.6, "rev-vdW-DF2": -0.4, "RPBE": -8.7, "ωB97M-V on a cluster": -5.1}, "spread_in_decades": 4.7}, {"celsius": 600, "log10_per_second": {"r²SCAN+rVV10": 0.5, "HSE06-D3(BJ)": -0.4, "rev-vdW-DF2": 0.9, "RPBE": -4.1, "ωB97M-V on a cluster": -1.9}, "spread_in_decades": 2.8}]}, {"of": "From the path's start over the saddle. The molecule can desorb instead, so this doesn't rank gases by how readily they react.", "rates": [{"celsius": 25, "log10_per_second": {"r²SCAN+rVV10": 2.9, "HSE06-D3(BJ)": 0.3, "rev-vdW-DF2": 4.4, "RPBE": null, "ωB97M-V on a cluster": -3.6}, "spread_in_decades": 8.0}, {"celsius": 250, "log10_per_second": {"r²SCAN+rVV10": 6.7, "HSE06-D3(BJ)": 5.2, "rev-vdW-DF2": 7.6, "RPBE": null, "ωB97M-V on a cluster": 3.0}, "spread_in_decades": 4.6}]}, {"of": "Backwards from the path's end over the saddle.", "rates": [{"celsius": 25, "log10_per_second": {"r²SCAN+rVV10": 2.5, "HSE06-D3(BJ)": 4.2, "rev-vdW-DF2": 4.2, "RPBE": 6.0, "ωB97M-V on a cluster": 4.0}, "spread_in_decades": 1.7}, {"celsius": 250, "log10_per_second": {"r²SCAN+rVV10": 7.0, "HSE06-D3(BJ)": 7.9, "rev-vdW-DF2": 7.9, "RPBE": 8.9, "ωB97M-V on a cluster": 7.8}, "spread_in_decades": 0.9}, {"celsius": 600, "log10_per_second": {"r²SCAN+rVV10": 9.4, "HSE06-D3(BJ)": 9.9, "rev-vdW-DF2": 9.9, "RPBE": 10.5, "ωB97M-V on a cluster": 9.9}, "spread_in_decades": 0.5}]}]}, "states": {"about": "All of these are r²SCAN+rVV10's, unless a key names another method. An atom's number is its place in the cell, and a bonded neighbour is any atom within about 1.3 times the sum of the covalent radii, which at a saddle can be a mere contact. Energies count from the surface before the step, with any arriving gas far away. An imaginary wavenumber is from DFT's curvature along a direction that the optimiser's model gave, so its size is a lower limit. Bader's charges are left out where their basins were doubtful, and on a slab with covalent bonds between like atoms, where their signs can mislead. Löwdin's are on another scale, and are too positive by the electrons that their orbitals miss, as their mean shows. A slab's gap and edges are those of the whole thin slab at its k-points, surface states and underside included, so they aren't the material's own. Those points omit Γ, so they can overstate even the slab's gap, and serve only to compare states. Where a molecule has no bound empty level, its LUMO is a state of its box. The dipole is the whole cell's, and is positive where its positive end is on top.", "in_order": [{"state": "the surface before the step", "is": "a minimum", "bonded_neighbours_Å": {"Si49": "Cl73 2.05, Si42 2.36, Ge41 2.39, Ge52 2.47"}, "loewdin_charges_e": {"Si49": 0.42, "mean of all atoms": 0.04}, "gap_eV": {"r²SCAN+rVV10": 1.48, "HSE06-D3(BJ)": 1.89}, "band_edges_from_the_vacuum_eV": {"r²SCAN+rVV10": {"highest_filled": -6.31, "lowest_empty": -4.83}, "HSE06-D3(BJ)": {"highest_filled": -6.61, "lowest_empty": -4.71}}, "dipole_e_Å": -0.9}, {"state": "the arriving gas", "is": "a molecule of Cl₂", "lengths_Å": {"Cl81–Cl82": 1.99}, "bonded_neighbours_Å": {"Cl81": "Cl82 1.99", "Cl82": "Cl81 1.99"}, "loewdin_charges_e": {"Cl81": 0.05, "Cl82": 0.05, "mean of all atoms": 0.05}, "homo_lumo_gap_eV": {"r²SCAN+rVV10": 3.47, "HSE06-D3(BJ)": 4.75}}, {"state": "the path's start", "is": "a minimum", "energy_eV": -0.21, "lengths_Å": {"Cl81–Cl82": 2.0, "Si49–Cl81": 4.68}, "bonded_neighbours_Å": {"Si49": "Cl73 2.04, Si42 2.36, Ge41 2.39, Ge52 2.47", "Cl81": "Cl82 2.00", "Cl82": "Cl81 2.00"}, "loewdin_charges_e": {"Si49": 0.43, "Cl81": 0.04, "Cl82": 0.02, "mean of all atoms": 0.04}, "gap_eV": {"r²SCAN+rVV10": 1.48, "HSE06-D3(BJ)": 1.89}, "dipole_e_Å": -0.97}, {"state": "the saddle", "is": "a saddle", "energy_eV": 0.33, "lengths_Å": {"Cl81–Cl82": 2.12, "Si49–Cl81": 2.71}, "imaginary_wavenumber_per_cm": 79, "bonded_neighbours_Å": {"Si49": "Cl73 2.06, Cl81 2.71, Si42 2.37, Ge41 2.40", "Cl81": "Cl82 2.12, Si49 2.71, Ge52 2.76", "Cl82": "Cl81 2.12"}, "loewdin_charges_e": {"Si49": 0.43, "Cl81": 0.05, "Cl82": -0.07, "mean of all atoms": 0.04}, "gap_eV": {"r²SCAN+rVV10": 1.17, "HSE06-D3(BJ)": 1.66}, "dipole_e_Å": -0.97, "other_bonds_since_the_reactants": "Ge52–Cl81 formed"}, {"state": "the path's end", "is": "a minimum", "energy_eV": -0.3, "lengths_Å": {"Cl81–Cl82": 2.56, "Si49–Cl81": 2.16}, "bonded_neighbours_Å": {"Si49": "Cl73 2.02, Cl81 2.16, Si42 2.34, Ge41 2.38", "Cl81": "Si49 2.16, Ge52 2.45", "Cl82": "none"}, "loewdin_charges_e": {"Si49": 0.63, "Cl81": 0.12, "Cl82": -0.49, "mean of all atoms": 0.04}, "gap_eV": {"r²SCAN+rVV10": 1.2, "HSE06-D3(BJ)": 1.54}, "dipole_e_Å": -1.54, "other_bonds_since_the_reactants": "Ge52–Cl81 formed, and Si49–Ge52 parted"}]}, "structures": {"about": "Positions in Å of the reacting groups and the atoms that hold them, with the vacuum along +z. The minima and saddles are r²SCAN+rVV10's. The slab is periodic in its plane, so two bonded atoms may be printed a cell apart.", "the path's start": "Ge41 4.22 4.09 13.94; Si42 6.97 6.85 13.84; Si49 6.03 5.11 15.12; Ge52 7.76 3.33 15.13; Cl73 5.54 5.68 17.02; Cl81 5.98 2.75 19.16; Cl82 4.43 2.58 20.43", "the saddle": "Ge41 4.21 4.09 13.96; Si42 7.00 6.81 13.81; Si49 5.94 5.20 15.19; Ge52 7.86 3.26 15.18; Cl73 5.18 6.46 16.63; Cl81 5.99 3.38 17.21; Cl82 5.34 2.79 19.13", "the path's end": "Ge41 4.19 4.07 13.91; Si42 7.01 6.86 13.80; Si49 5.64 5.50 15.13; Ge52 8.05 3.04 15.12; Cl73 4.52 6.78 16.20; Cl81 6.68 4.37 16.65; Cl82 5.60 5.19 18.82"}, "notes_on_the_results": {"doubts": ["By the path's end, Si49–Ge52 parted too. The search didn't ask for that, and the energies include it."]}, "run_times": ["search for the step's paths with the learned potential PET-MAD and D3(BJ), 2 runs (82 atoms): 2,221 to 6,479 s each on 16 vCPUs (AMD EPYC).", "starts for a second search with the learned potential PET-MAD and D3(BJ), 2 runs (82 atoms): 290 to 296 s each on 8 vCPUs (AMD EPYC).", "searches for saddles and their ends with a learned potential, and not DFT, 2 runs (82 atoms): 49 to 205 s each on one shared H100.", "r²SCAN+rVV10 relaxation, with the learned potential PET-MAD choosing the steps, 9 runs (80 to 82 atoms): 41 to 789 s each on 16 vCPUs (AMD EPYC, AMD EPYC 9755, Intel Xeon, Intel Xeon 6975P-C).", "r²SCAN+rVV10 single point, with a search for lower electronic states, 12 runs (80 to 82 atoms): 96 to 275 s each on 16 vCPUs (AMD EPYC, AMD EPYC 9755, Intel Xeon).", "r²SCAN+rVV10 relaxation of a molecule in the DFT code, with the learned potential PET-MAD choosing the steps (2 atoms): 10 s on 8 vCPUs (AMD EPYC).", "r²SCAN+rVV10 single point of a molecule in the DFT code, with a search for lower electronic states (2 atoms): 13 s on 8 vCPUs (AMD EPYC).", "r²SCAN+rVV10 search for saddles and their ends in the DFT code, with the learned potential PET-MAD choosing the steps, 2 runs (82 atoms): 3,641 to 15,252 s each on 16 vCPUs (Intel Xeon, Intel Xeon 6975P-C).", "search for the lowest product with the learned potential PET-MAD and D3(BJ) (82 atoms): 166 s on 16 vCPUs (Intel Xeon).", "rev-vdW-DF2 single point of a molecule in the DFT code, with a search for lower electronic states (2 atoms): 9 s on 8 vCPUs (AMD EPYC).", "RPBE single point of a molecule in the DFT code, with a search for lower electronic states (2 atoms): 5 s on 8 vCPUs (AMD EPYC).", "HSE06-D3(BJ) single point of a molecule in the DFT code, with a search for lower electronic states (2 atoms): 9 s on 8 vCPUs (AMD EPYC).", "ωB97M-V single point of a molecule in the DFT code, with a search for lower electronic states (2 atoms): 19 s on 8 vCPUs (AMD EPYC).", "rev-vdW-DF2 single point, with a search for lower electronic states, 3 runs (80 to 82 atoms): 70 to 136 s each on 16 vCPUs (AMD EPYC, AMD EPYC 9R45, Intel Xeon).", "RPBE single point, with a search for lower electronic states, 3 runs (80 to 82 atoms): 45 to 178 s each on 16 vCPUs (AMD EPYC, Intel Xeon).", "HSE06-D3(BJ) single point, with a search for lower electronic states (80 atoms): 18 s on one H200.", "ωB97M-V single point, with a search for lower electronic states (80 atoms): 41 s on one H200.", "HSE06-D3(BJ) single point, with a search for lower electronic states, 2 runs (82 atoms): 19 s each on one H100.", "ωB97M-V single point, with a search for lower electronic states (82 atoms): 2,756 s on 16 vCPUs (Intel Xeon).", "r²SCAN+rVV10 force constants by finite differences in the DFT code, 7 runs (80 to 82 atoms): 395 to 879 s each on 16 vCPUs (AMD EPYC, Intel Xeon).", "r²SCAN+rVV10 force constants by finite differences in the DFT code (2 atoms): 23 s on 8 vCPUs (AMD EPYC).", "ωB97M-V single point, with a search for lower electronic states (82 atoms): 61 s on one H100.", "rev-vdW-DF2 single points on 3 structures in the DFT code, with a search for lower electronic states (82 atoms): 326 s on 16 vCPUs (Intel Xeon).", "RPBE single points on 3 structures in the DFT code, with a search for lower electronic states (82 atoms): 323 s on 16 vCPUs (Intel Xeon).", "HSE06-D3(BJ) single points on 3 structures in the DFT code, with a search for lower electronic states (82 atoms): 72 s on one H100.", "single points of a molecule or a capped cluster in HSE06-D3(BJ), ωB97M-V, r²SCAN+rVV10, in a triple-zeta basis, in the DFT code, 2 runs (2 to 23 atoms): 3 to 39 s each on 8 vCPUs (AMD EPYC).", "single points of a molecule or a capped cluster in HSE06-D3(BJ), ωB97M-V, r²SCAN+rVV10, in a triple-zeta basis, in the DFT code, 3 runs (25 atoms): 31 to 75 s each on 16 vCPUs (Intel Xeon, Intel Xeon 6975P-C).", "search for open lines to the bond with the learned potential PET-MAD and D3(BJ) (82 atoms): 332 s on 16 vCPUs (Intel Xeon).", "search for an intact product with the learned potential PET-MAD and D3(BJ) (82 atoms): 226 s on 16 vCPUs (Intel Xeon)."]}